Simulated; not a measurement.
{"formula": "KTeF5", "space_group": "Pbcm", "property": "effective masses", "method": {"name": "r²SCAN without spin–orbit coupling or phonons, as the bare bands' conductivity masses, averaged over each edge's carriers at 300 K", "program": "The DFT code and BoltzTraP2 26.3.1", "known_error": "We have no test on bands as narrow as its holes', whose masses depend strongly on the functional, and whose real carriers often hop as small polarons, while in our tests the electrons' masses of 12 semiconductors were 8% off HSE06's."}, "notes": ["A carrier's mass is the harmonic mean over directions.", "The distance to the next band is the least at one k-point, among the states within 0.1 eV of the edge.", "A density-of-states mass gives the effective density of states at 300 K, and can lie under the conductivity mass where a band isn't parabolic.", "Spin–orbit coupling on its heavy atoms can change the masses markedly.", "Coordinates of k are in the reciprocal axes of the conventional cell.", "The remaining notes are on the crystal's structure and ground state.", "The gap of a halide in r²SCAN is typically 25 to 35% too narrow, by our tests."], "caution": "Some of these results are doubtful; see the notes after them.", "values": {"electron_mass_mₑ": 1.1, "electron_masses_by_direction_mₑ": {"along c": 1.0, "along b": 1.1, "along a": 1.1}, "electron_density_of_states_mass_mₑ": 1.1, "effective_density_of_conduction_states_at_300_K_per_cm3": 2.7e+19, "conduction_bottom_at": "Γ", "distance_to_the_next_conduction_band_eV": 0.05, "hole_mass_mₑ": 4.2, "hole_masses_by_direction_mₑ": {"along c": 3.9, "along a": 4.2, "along b": 4.6}, "hole_density_of_states_mass_mₑ": 3.7, "effective_density_of_valence_states_at_300_K_per_cm3": 1.8e+20, "valence_top_at": "zone-boundary point k = (0.5, 0, 0)", "distance_to_the_next_valence_band_eV": 0.0}, "structure": {"cell": {"a": 4.665, "b": 9.184, "c": 11.32}, "sites": [["K", "4c", 0.0071, 0.25, 0], ["Te", "4d", 0.3809, 0.0609, 0.25], ["F", "4d", 0.0968, 0.2089, 0.25], ["F", "8e", 0.1161, 0.512, 0.6268], ["F", "8e", 0.4717, 0.693, 0.1259]], "relaxed_in": "r²SCAN", "starting_structure": "a measured one from the Crystallography Open Database"}, "ground_state": {"method": "r²SCAN", "program": "dft", "energy_above_hull_meV_per_atom": 0, "magnetic_order": "none"}, "notes_on_the_results": {"notes": ["A check of the slopes at some points suggests that the interpolation makes the holes about 8% too heavy."]}, "run_times": {"this_property": ["r²SCAN single point with band energies, 6 runs (28 atoms, 24 k-points): from 8 s (bands at 38 k-points) to 42 s (bands at 202 k-points) on 16 vCPUs (AMD EPYC), summing to 2.8 min.", "BoltzTraP2, band interpolation and Boltzmann transport (28 atoms, 8 bands, 410 irreducible k-points): 11 s on 4 vCPUs (AMD EPYC).", "Together these used 46 vCPU-minutes."]}}